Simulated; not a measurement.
{"step": "NH3* + F* → NH2* + HF*", "covered_by": "F*, 14 in the cell, or 12.8 a nm²", "face": "Ir(211)", "about": "Part of a network of reactions for the thermal atomic layer deposition of Ir on itself. The slab was cut from the crystal at rev-vdW-DF2's lattice (a = 3.859 Å), and is 8.5 Å thick, with its lowest 50% of atoms held. It has (111) terraces three atoms wide, between (100) steps. In rev-vdW-DF2's tests of this slab with Cl, CO and an adatom, a finer k-mesh than the energies' moved an energy of adsorption by up to 0.008 eV (0.4%), a wider cell (where the site was the same) by 0.009 eV (0.5%), and more held layers by 0.02 eV (1.2%), where the percentages are of those energies' mean size.", "method": "Plane-wave PAW DFT in our DFT code. rev-vdW-DF2 made the structures and vibrations, from starts that learned potentials proposed, and r²SCAN+rVV10, optB88-vdW and RPBE are single points on those structures. optB88-vdW is close kin to rev-vdW-DF2, so their agreement shows little. RPBE has no dispersion, so it binds large fragments too weakly, to the slab and to each other. A star marks what is adsorbed. Energies are electronic, with no zero-point energy unless they say so. PET-MAD ran with D3 dispersion. The slab is Ir72, with its lowest 36 atoms held, in a cell of 1.09 nm² by 25 Å, with a dipole correction. Its k-mesh is 2×2 shifted for structures and 3×3 shifted for energies, which are extrapolated from a Gaussian smearing of 0.2 eV. Each energy had a search for lower electronic states. rev-vdW-DF2's also tested for a magnet, and the other methods have spin only where it found one. In a bond or a structure the slab's atoms are marked (s) and the layer's (l), and z is from the slab's highest atom under the layer alone. Atoms count as bonded within 1.22 times the sum of their covalent radii plus 0.1 Å, and hollows of different stacking aren't told apart. Wavenumbers are with the slab held still, so by the reduced mass the stretch of a bond to one of its atoms is too low, by up to about half where that atom is much the lighter. The layer is held still too, so the stretch of a heavy atom's bond to one of its light atoms can be several times too low. The layer's copies are spectators, and whatever the equation names is added to them. Every structure has that same count, which stay whole on the slab but are arranged anew, and its energy is taken against the layer alone, as its own search arranged it, which needn't be the lowest way. What is added can squeeze the spectators into the rest of a small cell, which can cost more than on a wide face at this coverage. Only a metal atom that is added, bare or in a complex, may bond to spectators, and not if one of its ligands is their like. Any other bond to one counts as another species, and so as another step. Whether such a layer would form, or last at a process's temperature, isn't tested here. Each reactant and product is at its lowest found, in a cell of its own with the whole layer.", "the_layer_alone_in_rev-vdW-DF2": {"copies_by_their_bonds": {"F to 2 Ir": 8, "F to 1 Ir": 6}}, "search": "The learned potential PET-MAD began 18 scans and 40 guesses with the bonds half made, tried tops in 112 further arrangements of the spectators, and refined the lowest. DFT tried 3 of its lowest paths, and a lower one may exist. Moves between sites, of the spectators too, are taken to be faster than the step.", "known_errors": ["Against 15 barriers of small molecules on Ru, Rh, Ir and NiAl, derived from measurements (three are those of functionals that match molecular beams, one of them RPBE), the mean absolute error was 0.41 eV (46% of the mean size) in rev-vdW-DF2, 0.50 (55%) in r²SCAN+rVV10, 0.35 (39%) in optB88-vdW and 0.16 (18%) in RPBE. On average rev-vdW-DF2 put the 7 from the gas 0.56 eV (77%) too low, the 5 splittings on the surface 0.29 eV (31%) too low and the 3 recombinations 0.28 eV (22%) too high. In rev-vdW-DF2, 29 differences between them of over 0.2 eV (0.87 on average) were 58% off, and 86% had the right sign. So rev-vdW-DF2 missed our pass mark (0.2 eV and 25%, with differences under 50% off and 85% right in sign). RPBE met it. Trends between faces are barely tested. No measured case had a halogen, a precursor or a large ligand, or was on Mo or a silicide.", "That check is of clean faces. Among spectators only two values were checked, water's binding among O on Ru and CO's barrier to burning among O on Rh (with 0.44 of a layer, against the measured 0.5), and the mean absolute error was 0.18 eV (20% of the mean size) in rev-vdW-DF2, 0.33 (37%) in r²SCAN+rVV10, 0.18 (21%) in optB88-vdW and 0.27 (30%) in RPBE. These are too few for a pass.", "A lower arrangement may exist. A fragment that is no step's reactant has seldom had such a start.", "Of 161 random states and tops on covered faces, a search twice as long from another seed found one lower by over 0.1 eV for 29 (18%), by 1.12 eV at most, and only a higher one for 25. It found one for 1 of the 2 that had none.", "In 14 random cases with no spin in the narrower cells, VASP's r²SCAN+rVV10 gave the saddles' heights over their two ends within 0.008 eV of this program's on average (1.0% of their mean size), and 0.04 eV at worst."], "outcome": "The top is a saddle that was converged on DFT's forces, with a negative curvature along its mode. DFT relaxations from its two sides gave the structures before and after it. Those could stop at 0.05 eV/Å, so either may be a shelf and no true minimum.", "top_above_the_reactants_eV": {"covered": {"rev-vdW-DF2": 1.34, "r²SCAN+rVV10": 0.92, "optB88-vdW": 1.3, "RPBE": 1.68, "range": "0.76 eV, 58% of their mean size (0.42 eV without RPBE)"}, "clean": {"rev-vdW-DF2": 0.8, "r²SCAN+rVV10": 0.91, "optB88-vdW": 0.83, "RPBE": 0.72}}, "top_above_the_products_eV": {"covered": {"rev-vdW-DF2": 0.74, "r²SCAN+rVV10": 1.26, "optB88-vdW": 0.71, "RPBE": 0.38, "range": "0.88 eV, 114% of their mean size (0.55 eV without RPBE)"}, "clean": {"rev-vdW-DF2": 0.56, "r²SCAN+rVV10": 0.57, "optB88-vdW": 0.55, "RPBE": 0.52}}, "reaction_energy_eV": {"covered": {"rev-vdW-DF2": 0.6, "r²SCAN+rVV10": -0.33, "optB88-vdW": 0.59, "RPBE": 1.3, "range": "1.63 eV, 231% of their mean size (0.93 eV without RPBE)", "signs": "differ"}, "clean": {"rev-vdW-DF2": 0.24, "r²SCAN+rVV10": 0.34, "optB88-vdW": 0.28, "RPBE": 0.2}}, "rise_of_the_top_from_the_clean_face_eV": {"rev-vdW-DF2": 0.55, "r²SCAN+rVV10": 0.81, "optB88-vdW": 0.56, "RPBE": 1.01, "range": "0.46 eV, 63% of their mean size (0.26 eV without RPBE)", "signs": "agree"}, "rates": {"about": "By transition-state theory, at kT/h over the highest in free energy of the top and the two sides, with no tunnelling, diffusion or count of equivalent paths. Where two fragments meet, a constant is per site, and is to be multiplied by both coverages. The adsorbate's atoms vibrate harmonically on a rigid slab, with imaginary modes and those under 50 cm⁻¹ raised to that, which understates the entropy of what is loosely bound. They leave out the layer's own vibrations and the entropy of its arrangements.", "°C": [200, 300, 400], "forward": {"rev-vdW-DF2_zero_point_change_to_the_top_eV": -0.15, "rev-vdW-DF2_prefactor_over_the_top_at_300_°C_per_s": "2.6e+13", "log10_rate_constant_per_s": {"rev-vdW-DF2": [0.6, 2.9, 4.6], "r²SCAN+rVV10": [5.1, 6.6, 7.7], "optB88-vdW": [1.1, 3.3, 4.9], "RPBE": [-3.0, 0.0, 2.0], "range": [8.1, 6.6, 5.7], "range_without_RPBE": [4.5, 3.7, 3.1]}}, "backward": {"rev-vdW-DF2_zero_point_change_to_the_top_eV": -0.05, "rev-vdW-DF2_prefactor_over_the_top_at_300_°C_per_s": "5.3e+13", "log10_rate_constant_per_s": {"rev-vdW-DF2": [6.2, 7.6, 8.6], "r²SCAN+rVV10": [0.7, 3.1, 4.8], "optB88-vdW": [6.5, 7.9, 8.9], "RPBE": [10.0, 10.7, 11.3], "range": [9.3, 7.6, 6.5], "range_without_RPBE": [5.8, 4.8, 4.1]}}}, "in_rev-vdW-DF2": {"apart": {"NH3*": "N to 1 Ir", "F*": "F to 1 Ir", "HF*": "F to 1 Ir", "NH2*": "N to 2 Ir"}, "along_the_path": {"before": {"eV_against_the_top_on_the_structures_mesh": -1.38, "parting_N1–H2_Å": 1.04, "forming_H2–F5_Å": 1.77, "bonded": "N to 1 Ir; F to 1 Ir"}, "top": {"eV_against_the_top_on_the_structures_mesh": 0.0, "parting_N1–H2_Å": 2.07, "forming_H2–F5_Å": 0.97, "bonded": "N to 1 Ir; F to 1 Ir"}, "after": {"eV_against_the_top_on_the_structures_mesh": -0.15, "parting_N1–H2_Å": 2.7, "forming_H2–F5_Å": 1.0, "bonded": "N to 1 Ir; F to 1 Ir"}}, "at_the_top": {"bonds_to_the_slab_Å": {"N1–Ir(s)": [1.94], "F5–Ir(s)": [2.31]}, "own_bonds_Å": {"N1–H3": 1.03, "N1–H4": 1.03, "H2–F5": 0.97}, "bader_charge_e": 0.04, "bader_charges_e": {"N1": -0.93, "H2": 0.71, "H3": 0.46, "H4": 0.46, "F5": -0.67}, "work_function_eV": {"the_layer_alone": 7.7, "with_it": 7.75}, "wavenumbers_cm-1": "499i 133 160 236 256 281 364 591 714 800 914 1450 3231 3269 3401", "to_the_nearest_spectators_Å": ["H3–F(l) 1.87", "H4–F(l) 1.89", "H2–F(l) 1.98"], "structure_Å": "N1 0.00 0.00 1.14; H2 0.86 -1.86 1.42; H3 0.70 0.35 1.81; H4 -0.97 0.01 1.49; F5 1.80 -2.03 1.28; Ir(s) 0.31 0.42 -0.73; Ir(s) 2.39 -1.29 -0.83; F(l) 2.47 0.94 1.83; F(l) -2.49 -0.62 0.57; F(l) -0.80 -2.93 1.54"}}, "notes": ["HF* is bound differently on the clean face (no bond to the slab), so the two faces' values are of unlike states."], "doubts": ["Some of these results are doubtful; see the notes after them."], "notes_on_the_results": {"doubts": ["In rev-vdW-DF2 2 of 6 starts of HF* didn't stay as they were. The lowest of those bonded to a spectator, or changed or pushed off one, 0.01 eV below the given state, which may be short-lived."]}, "run_times": ["a search for a fragment's layers with the learned potential PET-MAD (98 atoms): 3,313 s on 16 vCPUs (AMD EPYC).", "anneals by molecular dynamics, and relaxations with a learned potential, and not DFT (86 atoms): 99 s on one shared H100.", "relaxations with a learned potential, and not DFT (86 atoms): 2 s on one shared H100.", "rev-vdW-DF2 relaxation of a slab in our DFT code, 4 runs (86 atoms): 66 to 117 s each on 16 vCPUs (AMD EPYC).", "rev-vdW-DF2 single point on a slab in our DFT code, with a search for lower electronic states, 3 runs (86 to 91 atoms): 36 to 457 s each on 16 vCPUs (AMD EPYC).", "a search for a fragment's poses with the learned potential PET-MAD (76 atoms): 95 s on 16 vCPUs (AMD EPYC).", "a search for a step's saddles with the learned potential PET-MAD, 2 runs (77 to 91 atoms): 1,161 to 1,856 s each on 16 vCPUs (AMD EPYC, Intel Xeon).", "a search for a fragment's poses among spectators with the learned potential PET-MAD (90 atoms): 432 s on 16 vCPUs (Intel Xeon).", "rev-vdW-DF2 search for a saddle and its ends in our DFT code, with the learned potential PET-MAD choosing the steps (91 atoms): 1,322 s on 16 vCPUs (Intel Xeon).", "r²SCAN+rVV10 single point on a slab in our DFT code, with a search for lower electronic states, 2 runs (86 to 91 atoms): 187 to 612 s each on 16 vCPUs (AMD EPYC, Intel Xeon).", "optB88-vdW single point on a slab in our DFT code, with a search for lower electronic states, 2 runs (86 to 91 atoms): 60 to 95 s each on 16 vCPUs (AMD EPYC, Intel Xeon).", "RPBE single point on a slab in our DFT code, with a search for lower electronic states, 2 runs (86 to 91 atoms): 48 to 53 s each on 16 vCPUs (AMD EPYC).", "rev-vdW-DF2 force constants of an adsorbate by finite differences in our DFT code (91 atoms): 1,250 s on 16 vCPUs (Intel Xeon)."]}